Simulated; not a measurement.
{"property": "the formation energy and dipole of a step, from a vicinal face", "crystal": "fcc Ir", "terrace": "(110)", "step": "the step along [001]", "vicinal_face": "(210)", "PBEsol_sizes_ang": {"terraces' width": 4.07, "step's period": 3.84, "step's height": 1.36}, "series": ["The step along [001] on Ir(110), by the terraces' width", "The step along [001] between (110) terraces, on the (210) faces of fcc crystals, by the crystal"], "method": "Plane-wave PAW DFT in VASP 6.6.1, in r²SCAN+rVV10, PBEsol, RPBE and LDA, with the dataset Ir (made for PBE), a cutoff of 400 eV and 0.3 eV of first-order Methfessel–Paxton smearing, from which the energies are extrapolated to none. In rVV10, b is 11.95. PBEsol relaxed the atoms, keeping their symmetry, until no force passed 0.008 eV/Å, with rough real-space projectors and 48 k-points in the whole zone. Each method's energy is a single point on that structure, stretched to the method's own bulk lattice, on 240 k-points in PBEsol and as dense a mesh in the others. Each slab's energy includes a small correction for the truncation of its Ewald sum. The runs have no spin. There is no spin–orbit, zero-point or thermal term. No reconstruction was tried, though some real faces and edges have one.", "definitions": "A vicinal face is a regular staircase of terraces and steps, each one layer high. The step's energy is the face's energy less that of its terraces, for each period or length of step, so it includes the steps' interaction at this spacing. The terraces' part is read from a straight line through the energies of relaxed flat slabs of 10 to 24 layers, whose single points have 1050 k-points, at as many Ir atoms for the area projected on the terrace. That fit, and the mean that gives the terrace's work function, weight the thicker slabs more. The dipole is the fall in the work function from the flat terrace's, times the face's area for each period of step and the vacuum's permittivity, and is positive with its positive end outward. Each slab was cut from the bulk crystal with a centre of inversion, so that its two faces are alike, and no atom is held. Lengths are in Å, and atoms are listed from the outermost in. Neighbours are those within 3.25 Å as cut. An atom's move and the mean change in its distances to them are from the slab as cut. Its d centre is the mean energy of its filled d states, relative to the Fermi level.", "known_errors": "This method missed our check against 13 measured step energies, some of which are free energies at high temperature. r²SCAN+rVV10's median error was 17% (PBEsol 11%, LDA 14%, RPBE 41%), within our mark of 20%, but only 61% of clearly different pairs came in the right order, where we asked for 80%. Its eight values on Cu, Ag, Pt and Pb were all within 20%, and two on TiN(100) within 31%. On Nb(110) it was five times the measured value, whose surface probably held oxygen. Its dipoles were 28% under the measured one on Cu(111), and 76% under on Pt(111). In PBEsol tests, steps' energies on Cu(111), Cu(100), Ru(0001), Mo(110) and Ir(111) stayed within ±1.5% in slabs 16 to 24 Å thick. Al's were up to 17% higher at 18 Å than at 24 Å with a denser k-mesh and wider smearing, and their dipoles were up to 3.5 times as large, or of the other sign. From 24 to 36 Å, four of Al's then stayed within ±3%, though their dipoles still moved by 10 to 28%. One on Ir(110) varied by ±9% from 18 to 30 Å, one on Pb(100) by ±10% from 18 to 24 Å, and one on Pb(111) by ±13% from 18 to 36 Å. On wide terraces of Cu and Ag, a k-mesh 1.7 times as dense each way moved them by 1 to 3%. Relaxing in each method moved those on Cu, Ru, Mo and TiN(100) by at most 0.5%. None of 13 steps found a lower structure when shaken in a cell twice as long.", "step_energy_meV_per_period": {"r²SCAN+rVV10": 381, "PBEsol": 379, "RPBE": 322, "LDA": 388}, "step_energy_meV_per_ang": {"r²SCAN+rVV10": 99.1, "PBEsol": 98.9, "RPBE": 82.9, "LDA": 101.5}, "changes_in_PBEsol's_energy_per_period_in_numerical_checks": {"a slab about 18 Å thick in place of 24": "+3 meV (1%)", "a k-mesh about 1.25 times as coarse each way": "-2 meV (1%)", "the two flat slabs of the nearest thicknesses in place of the line through all": "-5 meV (1%)"}, "trial_with_spin": "In r²SCAN+rVV10, on the relaxation's k-mesh and begun with 1 μB on each transition-metal atom, the thinner slab kept no moment over 0.05 μB.", "vicinal_face's_surface_energy_J_per_m2": {"r²SCAN+rVV10": 3.718, "PBEsol": 3.54, "RPBE": 2.79, "LDA": 3.702}, "vicinal_face's_work_function_eV": {"r²SCAN+rVV10": 5.11, "PBEsol": 5.11, "RPBE": 4.85, "LDA": 5.35}, "change_in_PBEsol's_dipole_on_the_thinner_slab": "+0.008 debye (25%)", "in_PBEsol": {"missing_neighbours_per_period_beyond_the_terraces'": 1.0, "estimate_from_the_terrace's_energy_and_square_roots_of_neighbour_counts_meV_per_period": 399, "fall_in_the_step's_energy_by_relaxation_meV_per_period": 18, "slab": {"face": "(210)", "atoms": {"Ir": 27}, "thickness_in_the_terrace's_layers": 18.0, "cell_ang": [[3.835, 0.0, 0.0], [1.918, 4.288, 0.0], [0.0, 0.0, 34.3]], "upper_face's_atoms_that_lack_neighbours": ["Ir at 1.92 3.43 28.12; 6 neighbours; moved by +0.00 +0.00 -0.18; bonds -3.0%; d centre -2.67 eV", "Ir at 1.92 0.85 27.39; 9 neighbours; moved by +0.00 -0.01 -0.06; bonds -1.1%; d centre -3.25 eV", "Ir at 3.84 2.55 26.62; 11 neighbours; moved by +0.00 -0.03 +0.04; bonds -0.5%; d centre -3.65 eV"]}}, "terrace's_surface_energy_J_per_m2": {"r²SCAN+rVV10": 3.53, "PBEsol": 3.342, "RPBE": 2.619, "LDA": 3.501}, "terrace's_work_function_eV": {"r²SCAN+rVV10": 5.01, "PBEsol": 5.04, "RPBE": 4.78, "LDA": 5.28}, "bulk_lattices_ang": {"r²SCAN+rVV10": {"a": 3.848}, "PBEsol": {"a": 3.835}, "RPBE": {"a": 3.888}, "LDA": {"a": 3.826}}, "run_times": ["r²SCAN+rVV10 fit of a bulk lattice, in VASP (1 atoms): 113 s on 16 vCPUs (AMD EPYC).", "PBEsol fit of a bulk lattice, in VASP (1 atoms): 34 s on 16 vCPUs (AMD EPYC).", "RPBE fit of a bulk lattice, in VASP (1 atoms): 33 s on 16 vCPUs (AMD EPYC).", "LDA fit of a bulk lattice, in VASP (1 atoms): 56 s on 16 vCPUs (AMD EPYC).", "PBEsol relaxation of a slab, in VASP, 17 runs (10 to 27 atoms): 184 to 4,107 s each on 16 vCPUs (AMD EPYC, Intel Xeon).", "r²SCAN+rVV10 single point of a slab, in VASP, 21 runs (10 to 27 atoms): 454 to 14,156 s each on 16 vCPUs (AMD EPYC, Intel Xeon).", "PBEsol single point of a slab, in VASP, 21 runs (10 to 27 atoms): 356 to 4,240 s each on 16 vCPUs (AMD EPYC, Intel Xeon).", "RPBE single point of a slab, in VASP, 17 runs (10 to 27 atoms): 398 to 4,263 s each on 16 vCPUs (AMD EPYC, Intel Xeon).", "LDA single point of a slab, in VASP, 20 runs (10 to 27 atoms): 371 to 4,477 s each on 16 vCPUs (AMD EPYC, Intel Xeon)."]}